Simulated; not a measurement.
{"formula": "WPtCu", "space_group": "P4/nmm", "property": "plasma frequency and Fermi velocity", "method": {"name": "r²SCAN", "program": "The DFT code and BoltzTraP2 26.3.1", "known_error": "In our tests on 28 metals, its plasma frequencies missed the measured ones by 13% in the median and were mostly too high, most of all in the magnets Fe and FeSn, at 1.7 and 2.6 times the measured."}, "notes": ["BoltzTraP2 interpolated the bands from 225 irreducible k-points. The sums over the Fermi surface are at 300 K, without spin–orbit coupling. The plasma frequency is Drude's, unscreened. All electrons are taken to have one mean free path λ, which isn't calculated. Correlations that make electrons heavier are left out."], "values": {"plasma_frequency_eV": 5.25, "rms_fermi_velocity_1e5_m_per_s": 6.05, "resistivity_times_mean_free_path_1e-16_ohm_m2": 12.3, "lowest_plasma_frequency_eV": 3.64, "highest_plasma_frequency_eV": 5.89, "resistivity_times_mean_free_path_along_best_axis_1e-16_ohm_m2": 9.71, "resistivity_times_mean_free_path_along_worst_axis_1e-16_ohm_m2": 26.5}, "structure": {"origin_choice": 2, "cell": {"a": 2.756, "c": 11.207}, "sites": [["W", "2c", 0.25, 0.25, 0.097], ["Pt", "2c", 0.25, 0.25, 0.7329], ["Cu", "2c", 0.25, 0.25, 0.4321]], "relaxed_in": "r²SCAN", "starting_structure": "a calculated one from the Alexandria database"}, "ground_state": {"method": "r²SCAN", "program": "dft", "energy_above_hull_meV_per_atom": 34, "magnetic_order": "none"}, "notes_on_the_results": {"notes": ["The plasma frequency is 5.89 eV in the ab plane and 3.64 along c, with a root mean square of 5.25. On their own k-mesh, these sums have 0.41 states per eV and atom at the Fermi level.", "The resistivity times λ is 9.71 × 10⁻¹⁶ Ω m² in the ab plane and 26.5 along c, with a harmonic mean of 12.3."]}, "run_times": {"this_property": ["r²SCAN single point with band energies, 3 runs (6 atoms, 512 k-points): from 13 s (bands at 98 k-points) to 23 s (bands at 320 k-points) on 4 vCPUs (AMD EPYC), summing to 54 s.", "BoltzTraP2, band interpolation and Boltzmann transport, 2 runs (6 atoms, 7 bands): 11 s (98 irreducible k-points) and 11 s (225 irreducible k-points) on 4 vCPUs (AMD EPYC).", "Together these used 5.1 vCPU-minutes."]}}